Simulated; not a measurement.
{"formula": "LaZn2Ga", "space_group": "Amm2", "property": "relaxed structure and formation energy", "method": {"name": "r²SCAN", "program": "dft", "known_error": "On alloys and other crystals with few anions or none in our tests, it missed measured formation enthalpies by 0.05 eV per atom and volumes by 1.5% on average. Its competing phases and elements may have used any of our builds. Put on one zero, their energies agreed within 0.13 meV per atom in nine of ten, but about one magnetic run in fifty ended in another state."}, "notes": ["A learned potential took the relaxation's first steps, and DFT finished it. No distortion of lower symmetry was looked for, except any that an order of spins or orbitals brings, so the crystal may be unstable against one.", "The hull is built from a list of measured and predicted phases of these elements, in the same method. Most of those were relaxed by a learned potential and then loosely by DFT, which in a few left the potential's cell as it was.", "The states at the Fermi level are averaged over about 0.1 eV.", "A label such as La1 counts that element's sites, in the structure's order.", "The formation energy is relative to double hcp La, hcp Zn and α-Ga.", "Our list of phases has no other structure of this formula, so none was compared."], "values": {"formation_energy_eV_per_atom": -0.479, "energy_above_hull_meV_per_atom": 66, "cohesive_energy_eV_per_atom": 2.91, "band_gap_eV": 0.0, "states_at_fermi_level_per_eV_per_atom": 0.34, "unenhanced_sommerfeld_coefficient_mJ_per_K2_per_mol_of_atoms": 0.79, "density_g_per_cm3": 6.92, "volume_Å3_per_atom": 20.36, "magnetic_order": "none", "dimensions_of_bonding": 3, "is_polar": true, "nearest_neighbours_Å": {"Zn–Zn": 2.49, "Ga–Ga": 2.56, "La–Ga": 3.09, "La–Zn": 3.1}, "neighbours": {"La1": "4 Ga at 3.09 Å, 11 Zn at 3.11 to 3.55 Å and 2 La at 3.99 Å", "La2": "9 Zn at 3.10 to 3.45 Å, 6 Ga (2 at 3.23 and 4 at 3.52 Å) and 2 La at 3.99 Å", "Zn1": "4 Zn at 2.77 Å, 2 Ga at 2.84 Å and 5 La (2 at 3.11, 1 at 3.21 and 2 at 3.45 Å)", "Zn2": "2 Zn at 2.81 Å, 4 Ga at 2.82 Å and 5 La (2 at 3.10, 1 at 3.23 and 2 at 3.46 Å)", "Zn3": "4 Zn (1 at 2.49, 2 at 2.77 and 1 at 2.81 Å), 1 Ga at 2.57 Å and 5 La (2 at 3.12, 1 at 3.16 and 2 at 3.55 Å)", "Ga": "1 Ga at 2.56 Å, 4 Zn (1 at 2.57, 2 at 2.82 and 1 at 2.84 Å) and 5 La (2 at 3.09, 1 at 3.23 and 2 at 3.52 Å)"}, "lowest_mixture_of_other_formulas": [{"formula": "LaZn3Ga", "space_group": "I4mm", "share_of_atoms": 0.625, "formation_energy_eV_per_atom": -0.495, "structure_is_from": "Alexandria"}, {"formula": "LaZnGa", "space_group": "P6_3mc", "share_of_atoms": 0.375, "formation_energy_eV_per_atom": -0.627, "structure_is_by_analogy": true}], "energy_above_that_mixture_meV_per_atom": 66}, "structure": {"cell": {"a": 6.622, "b": 4.664, "c": 10.549}, "sites": [["La", "2a", 0, 0, 0], ["La", "2b", 0.5, 0, 0.2118], ["Zn", "2a", 0, 0, 0.3048], ["Zn", "2b", 0.5, 0, 0.9053], ["Zn", "4c", 0.1879, 0, 0.7248], ["Ga", "4c", 0.3071, 0, 0.4931]], "relaxed_in": "r²SCAN", "before_relaxation": {"source": "a calculated one from the Alexandria database", "space_group": "Amm2", "cell": {"a": 6.676, "b": 4.689, "c": 10.605}, "sites": [["La", "2a", 0, 0, 0], ["La", "2b", 0.5, 0, 0.2086], ["Zn", "2a", 0, 0, 0.3022], ["Zn", "2b", 0.5, 0, 0.9037], ["Zn", "4c", 0.1899, 0, 0.7243], ["Ga", "4c", 0.3055, 0, 0.4902]]}}, "notes_on_the_results": {"notes": ["No lower state came from starting with parallel or opposed spins."]}, "run_times": {"relaxation_and_ground_state": ["The learned potential PET-MAD, first guess at the structure, which DFT may not use (8 atoms): 14 s on 4 vCPUs (AMD EPYC).", "r²SCAN single point, 7 runs (8 atoms): from 11 s (240 k-points, light settings) to 27 s (576 k-points) on 4 vCPUs (AMD EPYC), summing to 2.5 min.", "r²SCAN single point, 4 runs (16 atoms, 120 k-points, spin-polarised, light settings): 12 to 17 s each on 16 vCPUs (AMD EPYC), summing to 58 s.", "r²SCAN relaxation (8 atoms, 240 k-points, 5 steps): 12 s on 16 vCPUs (AMD EPYC).", "r²SCAN single point with band energies (8 atoms, 300 k-points, bands at 262 k-points): 16 s on 16 vCPUs (AMD EPYC).", "Together these used 34 vCPU-minutes."]}}